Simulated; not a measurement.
{"formula": "Pd3P2S8", "space_group": "P-3m1", "property": "relaxed structure and ground state", "method": {"name": "r²SCANh", "program": "dft", "in_general": "The crystal is relaxed with density functional theory in a plane-wave PAW code, using r²SCANh, a hybrid of r²SCAN with a tenth of exact exchange, with spin. DFT starts from a learned potential's guess (PET-MAD or PET-OMat) where that lies near the starting structure, and from the starting structure too where the guess goes far. A few collinear magnetic orders are tried wherever a moment survives, and the relaxation keeps the starting symmetry unless such an order lowers it. All this is at 0 K, for perfectly ordered crystals, without zero-point energy, spin–orbit coupling, a Hubbard U or long-range dispersion forces. Here r²SCAN relaxes each crystal first and searches its magnetic orders. r²SCANh then relaxes it again on a coarser k-mesh, and its energy is corrected to the usual mesh by the change that r²SCAN shows between the two. That leaves an error of about 2 meV per atom in an insulator, and up to 20 in a metal. Where both functionals give a crystal no moments and a gap of over 0.15 eV, and r²SCAN shows that the coarser mesh displaces its structure, that is corrected in the same way."}, "values": {"volume_Å3_per_atom": 24.23, "density_g_per_cm3": 3.36, "formation_energy_eV_per_atom": -0.436, "band_gap_eV": 2.48, "least_direct_gap_eV": 2.59, "magnetic_order": "none"}, "structure": {"cell": {"a": 7.053, "c": 7.313}, "sites": [["Pd", "3e", 0.5, 0, 0], ["P", "2d", "1/3", "2/3", 0.3237], ["S", "2d", "1/3", "2/3", 0.584], ["S", "6i", 0.1837, 0.8163, 0.1798]], "relaxed_in": "r²SCANh", "starting_structure": "a measured one from the Crystallography Open Database", "before_relaxation": {"space_group": "P-3m1", "cell": {"a": 6.836, "c": 7.239}, "sites": [["Pd", "3e", 0.5, 0, 0], ["P", "2d", "1/3", "2/3", 0.3], ["S", "2d", "1/3", "2/3", 0.58], ["S", "6i", 0.174, 0.826, 0.177]]}}, "measured": ["Measured at an unlisted temperature: a = 6.836 Å and c = 7.239 Å (Bither et al., Journal of Solid State Chemistry 3, 300, 1971; COD 1527147). The relaxed volume is 7.5% larger. In the measured cell, the relaxed fractional coordinates put every atom within 0.18 Å of its measured place."], "notes_on_the_results": {"notes": ["Relaxed Pd₃P₂S₈: space group P-3m1, 13 atoms in the primitive cell, 24.23 Å³ per atom, 3.36 g/cm³", "Neighbours: Pd has 4 S at 2.34 Å [PdS₄ square, angles 85 to 95°]. P has 4 S (1 at 1.90 and 3 at 2.11 Å). S1 has 1 P at 1.90 Å. S2 has 1 P at 2.11 Å and 2 Pd at 2.34 Å. The shortest Pd–Pd distance is 3.53 Å.", "The strongest bonds, judged by their lengths, form layers, and the shortest contact between those is Pd–S at 3.66 Å.", "DFT ends in this structure both from the starting structure and from a learned potential's guess.", "Formation energy: −0.436 eV per atom, from fcc Pd (space group Fm-3m, ferromagnetic in the lowest state that our search found in r²SCANh, unlike the real metal), black P (space group Cmce; measured enthalpies start from red P or else from white P, which lies higher) and orthorhombic S₈ (space group Fddd).", "Magnetism: no moments.", "r²SCAN had relaxed the crystal to 24.27 Å³ per atom.", "Band gap (r²SCANh): 2.48 eV, indirect, from A to K. The least direct gap is 2.59 eV, at K. On this structure r²SCAN's gap is 1.78 eV, and its least direct gap is 1.87 eV."]}, "run_times": {"this_calculation": ["r²SCAN single point, 4 runs (13 atoms): from 5 s (18 k-points) to 8 s (135 k-points) on 4 vCPUs (AMD EPYC), summing to 29 s.", "r²SCAN relaxation, 3 runs (13 atoms): from 11 s (18 k-points, 5 steps) to 14 s (3×3×3 k-mesh, 7 steps) on 4 vCPUs (AMD EPYC), summing to 38 s.", "r²SCAN relaxation (13 atoms, 135 k-points, 2 steps): 5 s on 16 vCPUs (AMD EPYC).", "r²SCANh relaxation (13 atoms, 18 k-points, 5 steps): 31 s on 16 vCPUs (AMD EPYC).", "r²SCAN single point with band energies, 2 runs (13 atoms, 48 k-points): 9 s (bands at 19 k-points) and 10 s (bands at 40 k-points) on 4 vCPUs (AMD EPYC).", "r²SCANh single point (13 atoms, 48 k-points): 12 s on 16 vCPUs (AMD EPYC).", "Together these used 19 vCPU-minutes."]}}